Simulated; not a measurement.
{"formula": "SrPu4O12", "space_group": "C2/m", "property": "electric field gradients and quadrupole couplings", "method": {"name": "r²SCAN+U (U = 1 eV on Pu)", "program": "dft", "known_error": "In our tests on 74 crystals, none a known magnet or with a U, 83 quadrupole couplings lay typically 10% from the measured ones, but small ones can be far off, and in four salts with nearly degenerate d orbitals Fe's Mössbauer splittings were mostly 1.6 to 3 times too large."}, "notes": ["The gradients are for atoms at rest. Vzz is the tensor's principal value of largest size. A coupling is the size of eQVzz/h, for the isotope's tabulated quadrupole moment Q (Stone, IAEA, INDC(NDS)-0833, 2021). A site's number counts its element's sites in the structure's order.", "Spin–orbit coupling is left out, which can move the gradients at and beside Pu. In our tests it moved some heavy elements' by next to nothing, and Bi's in Bi₂Se₃ by over half.", "The gradients are those of the magnetic state, whose order, uneven filling of the orbitals or slight distortion can give a site a gradient or an asymmetry that the structure's symmetry forbids. Where it makes a site's atoms differ, the largest is given. An NQR line leaves out the hyperfine field of that order, which would split it.", "The remaining notes are on the crystal's structure and ground state.", "r²SCAN+U can choose the wrong magnetic order, or give one to a crystal that really has none.", "With a U, an order of the f orbitals can distort a crystal far more than it really does."], "caution": "Some of these results are doubtful; see the notes after them.", "structure": {"cell": {"a": 11.601, "b": 8.316, "c": 8.298, "beta": 134.05}, "sites": [["Sr", "2a", 0, 0, 0], ["Pu", "4e", 0.25, 0.25, 0], ["Pu", "4f", 0.25, 0.25, 0.5], ["O", "4i", 0.2324, 0, 0.4316], ["O", "4i", 0.2445, 0, 0.0512], ["O", "8j", 0.0197, 0.2461, 0.821], ["O", "8j", 0.2152, 0.2103, 0.6808]], "relaxed_in": "r²SCAN+U (U = 1 eV on Pu)", "starting_structure": "a calculated one from the Alexandria database"}, "values": {"sites": {"Sr": {"Vzz_1e21_V_per_m2": 4.36, "asymmetry": 0.98, "isotope": "87Sr", "quadrupole_coupling_size_MHz": 32.1, "highest_NQR_line_MHz": 4.91}, "Pu1": {"Vzz_1e21_V_per_m2": null}, "Pu2": {"Vzz_1e21_V_per_m2": null}, "O1": {"Vzz_1e21_V_per_m2": -4.77, "asymmetry": 0.95, "Vzz_axis": "at 80° to its shortest bond (to Pu)", "isotope": "17O", "quadrupole_coupling_size_MHz": 2.95, "highest_NQR_line_MHz": 0.787}, "O2": {"Vzz_1e21_V_per_m2": -5.25, "asymmetry": 0.59, "Vzz_axis": "at 87° to its shortest bond (to Pu)", "isotope": "17O", "quadrupole_coupling_size_MHz": 3.25, "highest_NQR_line_MHz": 0.92}, "O3": {"Vzz_1e21_V_per_m2": 4.71, "asymmetry": 0.44, "Vzz_axis": "towards a neighbouring Pu", "isotope": "17O", "quadrupole_coupling_size_MHz": 2.92, "highest_NQR_line_MHz": 0.845}, "O4": {"Vzz_1e21_V_per_m2": 5.62, "asymmetry": 0.32, "Vzz_axis": "towards a neighbouring Pu", "isotope": "17O", "quadrupole_coupling_size_MHz": 3.48, "highest_NQR_line_MHz": 1.02}}}, "ground_state": {"method": "r²SCAN+U", "program": "dft", "energy_above_hull_meV_per_atom": 168, "magnetic_order": "ferromagnetic"}, "notes_on_the_results": {"notes": ["In 10²¹ V/m², Vzz comes out as −52.1 (asymmetry 0.74) at Pu1 and +80.6 (asymmetry 0.70) at Pu2. That isn't given as a value, since the f shell may be partly filled, and this calculation can't be relied on for which of its orbitals are filled.", "By Löwdin's projections, O1's p orbital along the axis of Vzz holds 1.65 electrons, and the two across it 1.53 each on average; O2's p orbital along the axis of Vzz holds 1.69 electrons, and the two across it 1.54 each on average; O4's p orbital along the axis of Vzz holds 1.42 electrons, and the two across it 1.56 each on average. These counts move charge from anions to cations, so they compare only between sites with like neighbours, and to about 0.03 electron. In our tests an imbalance of under 0.2 electron followed the gradient poorly.", "Where the asymmetry is near 1, Vzz's sign and axis say little.", "The remaining notes are on the crystal's structure and ground state.", "The crystal's relaxation moved far from the starting structure.", "The crystal's relaxation began in space group I4/mmm with 17 atoms in the primitive cell, and didn't keep that symmetry.", "The ground state's moments on plutonium are the spins alone, without the orbital moments that spin–orbit coupling brings. The real moments on plutonium, and their order, may be quite different, or they may vanish.", "The electrons with a U may settle in several states, and this is the lowest that a search found in this cell."]}, "run_times": {"this_property": ["r²SCAN+U single point with electric field gradients (17 atoms, 192 k-points, spin-polarised): 2.2 min on 16 vCPUs (Intel Xeon).", "r²SCAN+U single point (17 atoms, 192 k-points, spin-polarised): 1.9 min on 16 vCPUs (Intel Xeon).", "Together these used 67 vCPU-minutes."]}}